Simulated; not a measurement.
{"formula": "TbCu(SO4)(OH)3", "space_group": "Pnma", "property": "orbital make-up of the electronic states", "method": {"name": "r²SCAN+U (U = 3 eV on Cu), with Löwdin's projections of the states", "program": "our DFT code", "known_error": "In our tests on eleven compounds of Cr to Ni, VASP's U, which acts on other orbitals than our DFT code's, gave the d states 1 to 9 points more of the valence edge, in one made the lowest empty state another band's, and moved the d states' centre up by up to 0.4 eV and the anion's p down by up to 0.6 in the five where those were compared, while another choice of orbitals often changes a share by 10 to 60% of itself."}, "notes": ["Our DFT code projects the states on free atoms' orbitals, made orthogonal by Löwdin's method, and our own script averages over energy, so counts and shares are approximate.", "A shell's centre is the mean energy of the middle 80% of its filled states, over all its element's atoms, and its marks are the means around their 10% and 90% points. Its count includes its share of the bonds, so a formally empty shell has one too.", "What a shell has below the lowest energy that is counted, as in the 2s bands of N, O and F, is left out, so its count can be short.", "Energies are from the valence-band top, and states are counted down to −12 eV. A shell may have gaps between its marks, so its centre is a mean and needn't be a level. Weight in a distant band can pull a mark far out, and the centre too.", "The U lowers the filled states of the shell that it acts on and raises the empty ones, so these figures depend on its size.", "The shares of the highest filled and the lowest empty state are means over any states that are degenerate with them. Those within 0.3 eV can differ, since a flatter band nearby can outweigh that state.", "The rest of the states lies in shells that aren't named, such as most elements' outer s, or in no orbital, as between the atoms. Most metals' empty p shells aren't projected on, so their neighbours' counts and shares take in part of that weight.", "The d shell of Tb is wide enough to take in part of the neighbours' states, so its weight in the filled states can be too high.", "The remaining notes are on the crystal's structure and ground state.", "Tb is calculated as trivalent, with its 4f electrons held in the core, so their moment and levels are left out. Its PAW file is pslibrary's, regenerated with an added f projector that was set by agreement with VASP.", "Tb's filled 4f level can really lie above the anions' bands, and narrow the gap greatly.", "In our tests on ten oxides and oxychlorides of divalent Cu, the gap in r²SCAN with a U missed measured ones by 0.4 eV on average, and was from 1.0 too narrow to 0.4 too wide.", "r²SCAN+U can choose the wrong magnetic order, or give one to a crystal that really has none."], "caution": "The crystal's structure or ground state is in some doubt; see the notes after the results.", "structure": {"cell": {"a": 14.048, "b": 6.181, "c": 6.34}, "sites": [["Tb", "4c", 0.0808, 0.25, 0.4357], ["Cu", "4a", 0, 0, 0], ["H", "4c", 0.1334, 0.25, -0.0396], ["H", "8d", 0.1015, 0.5711, 0.7182], ["S", "4c", 0.3072, 0.25, 0.7319], ["O", "4c", 0.0807, 0.25, 0.0602], ["O", "4c", 0.2029, 0.25, 0.696], ["O", "4c", 0.3599, 0.25, 0.5313], ["O", "8d", 0.0383, 0.5115, 0.6997], ["O", "8d", 0.169, 0.5558, 0.3578]], "relaxed_in": "r²SCAN+U (U = 3 eV on Cu)", "starting_structure": "a measured one from the Crystallography Open Database"}, "values": {"filled_shells": {"Tb 5d": {"electrons_per_atom": 1.1, "centre_eV": -4.37, "lower_mark_eV": -7.7, "upper_mark_eV": -1.6}, "Cu 3d": {"electrons_per_atom": 9.2, "centre_eV": -3.22, "lower_mark_eV": -5.6, "upper_mark_eV": -1.4}, "H 1s": {"electrons_per_atom": 0.3, "centre_eV": -6.25, "lower_mark_eV": -7.4, "upper_mark_eV": -3.9}, "S 3p": {"electrons_per_atom": 1.2, "centre_eV": -6.66, "lower_mark_eV": -7.2, "upper_mark_eV": -4.1}, "O 2p": {"electrons_per_atom": 5.0, "centre_eV": -3.48, "lower_mark_eV": -6.9, "upper_mark_eV": -0.9}}, "shares_within_0.3_eV_of_the_valence_band_top_percent": {"O 2p": 74, "Cu 3d": 22, "Tb 5d": 1, "the rest": 3}, "shares_within_0.3_eV_of_the_conduction_band_bottom_percent": {"Cu 3d": 68, "O 2p": 26, "Tb 5d": 2, "the rest": 5}, "shares_of_the_highest_filled_state_percent": {"O 2p": 76, "Cu 3d": 21, "Tb 5d": 2, "the rest": 2}, "shares_of_the_lowest_empty_state_percent": {"Cu 3d": 71, "O 2p": 22, "Tb 5d": 1, "the rest": 6}, "other_spins_edge_below_the_valence_band_top_eV": 0.52, "other_spins_edge_above_the_conduction_band_bottom_eV": 2.36, "top_and_bottom_have_opposite_spins": true}, "ground_state": {"method": "r²SCAN+U", "program": "our DFT code", "energy_above_hull_meV_per_atom": 0, "magnetic_order_without_4f_moments": "ferromagnetic", "kind_of_order_is_decided_in_this_method": false}, "notes_on_the_results": {"notes": ["The remaining notes are on the crystal's structure and ground state.", "The magnetic order is undecided, since the lowest states are too close to rank with confidence.", "The electrons with a U may settle in several states, and this is the lowest that a search found in this cell."]}, "run_times": {"this_property": ["Our DFT code, r²SCAN+U single point with density of states (52 atoms, 48 k-points, 324-point k-mesh for the density of states, spin-polarised): 4.3 min on 16 vCPUs (AMD EPYC)."]}}